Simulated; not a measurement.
{"formula": "Sr2VO4", "space_group": "Pna2_1", "property": "refractive index and optical absorption", "method": {"name": "r²SCAN+U by independent particles, moved to HSE06's gap, without excitons, local fields, phonons or spin–orbit coupling", "program": "dft", "known_error": "We have no test on magnets, and in our tests on 54 other crystals with direct gaps over 1.2 eV, it missed the refractive index measured below the gap by 3% on average."}, "notes": ["The onsets share the error of HSE06's gap. In our tests on seven magnetic oxides of Ti or V, HSE06's gap was 0.9 to 2.2 eV wider than the measured one.", "The remaining notes are on the crystal's structure and ground state.", "r²SCAN+U can choose the wrong magnetic order, or give one to a crystal that really has none.", "A U can give moments to a compound with one d electron that really has none, as it does the metal SrVO₃, and VO₂, whose ions really pair."], "caution": "Some of these results are doubtful; see the notes after them.", "structure": {"cell": {"a": 14.03, "b": 5.805, "c": 10.136}, "sites": [["Sr", "4a", 0.0493, 0.2311, 0], ["Sr", "4a", 0.1205, 0.1903, 0.3569], ["Sr", "4a", 0.1301, 0.7292, 0.778], ["Sr", "4a", 0.2049, 0.6919, 0.1333], ["V", "4a", 0.0283, 0.2754, 0.6471], ["V", "4a", 0.2227, 0.6974, 0.4886], ["O", "4a", 0.0273, 0.4695, 0.2174], ["O", "4a", 0.012, 0.0647, 0.7693], ["O", "4a", 0.046, 0.7837, 0.0047], ["O", "4a", 0.1384, 0.3854, 0.5845], ["O", "4a", 0.1222, 0.8641, 0.5362], ["O", "4a", 0.2089, 0.4501, 0.9251], ["O", "4a", 0.1992, 1.14, 0.1315], ["O", "4a", 0.2426, 0.5074, 0.3535]], "relaxed_in": "r²SCAN+U (U = 1 eV on V)", "starting_structure": "a calculated one from the Materials Project"}, "values": {"refractive_index_at_long_wavelengths": 1.91, "electronic_permittivity": 3.63, "refractive_index_at_589_nm": 1.95, "refractive_index_at_589_nm_by_polarisation": {"along a": 1.95, "along b": 1.95, "along c": 1.94}, "birefringence_at_long_wavelengths": 0.008, "birefringence_at_589_nm": 0.011, "abbe_number": null, "onset_of_direct_absorption_at_1_per_μm_eV": 2.94, "onset_above_band_gap_eV": 0.2, "onset_of_direct_absorption_at_10_per_μm_eV": 5.62, "direct_absorption_at_589_nm_per_μm": 0, "efficiency_of_an_ideal_solar_cell_0.5_μm_thick_by_direct_absorption_percent": 4.7}, "measured": ["Measured on Sr2VO4 (I4/mmm): electronic permittivity 5.83 (polycrystal, 280 K, Lorentz fit to infrared reflectivity).", "Measured on Sr2VO4 (tetragonal K2NiF4-type, I4/mmm): electronic permittivity 5.93 (ceramic, 13 K, infrared reflectivity)."], "ground_state": {"method": "r²SCAN+U", "program": "dft", "energy_above_hull_meV_per_atom": 8, "magnetic_order": "antiferromagnetic"}, "notes_on_the_results": {"notes": ["Every transition is moved up by 1.60 eV, which makes the least direct gap 2.73 eV, as in HSE06. That is also its band gap.", "The transition across r²SCAN+U's least direct gap, at Γ, is forbidden or nearly so: its Kane energy 2|p|²/m is under 0.01 eV. No transition at that point up to 3.0 eV higher has a mean Kane energy of 1 eV.", "Some polarisation reaches 1 per μm at 2.75 eV, and each has done so by 3.21 eV. But they don't all reach it at once until 3.67 eV. By axis, it is first reached at 3.21 eV along a, 2.75 eV along b and 2.92 eV along c.", "Up to 10 eV, the mean ε₂, smoothed, has peaks of 0.20 at 3.0 eV, 0.53 at 4.1 eV, 4.8 at 7.6 eV and 4.7 at 9.3 eV.", "The mean index rises by 0.0393 from 656 to 486 nm, for an Abbe number of 24.1, which doesn't count, since the crystal absorbs at or near those wavelengths.", "Sunlight (AM1.5G) offers 3.7 mA/cm² above the band gap of 2.73 eV, of which a film 500 nm thick on a mirror, with no reflection at its front, absorbs 2.1. With only the radiative loss of a perfect absorber with that gap, a film's efficiency would be 4.7%. That is as uncertain as the absorption near the edge.", "The shift exceeds the gap that it corrects, so the strength of the absorption near the edge is uncertain. Where that absorption is strong, the index is uncertain too, even at long wavelengths. In a magnet one shift for all transitions is crude, and those within an ion's own shell, which colour many such crystals, are missing.", "The remaining notes are on the crystal's structure and ground state.", "The crystal's relaxation moved far from the starting structure.", "Another structure of this formula, a measured one (COD 1008477) in space group I4/mmm, lies 8 meV per atom below the crystal."]}, "run_times": {"this_property": ["HSE06 single point with band energies (56 atoms, 8 k-points, bands at 2 k-points, spin-polarised): 2.4 min on 32 vCPUs (AMD EPYC).", "r²SCAN+U single point with independent-particle optics, 2 runs (56 atoms, 48 k-points, spin-polarised): 7.1 min (1 k-point for the optics, 192 empty bands) and 60 min (293 empty bands) on 16 vCPUs (AMD EPYC).", "Together these used 19 vCPU-hours."]}}